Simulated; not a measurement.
{"formula": "Ba3AgSn", "space_group": "P2_1/m", "property": "electric field gradients and quadrupole couplings", "method": {"name": "r²SCAN", "program": "dft", "known_error": "In our tests on 74 crystals, none a known magnet or with a U, 83 quadrupole couplings lay typically 10% from the measured ones, but small ones can be far off, and in four salts with nearly degenerate d orbitals Fe's Mössbauer splittings were mostly 1.6 to 3 times too large."}, "notes": ["The gradients are for atoms at rest. Vzz is the tensor's principal value of largest size. A coupling is the size of eQVzz/h, for the isotope's tabulated quadrupole moment Q (Stone, IAEA, INDC(NDS)-0833, 2021). A site's number counts its element's sites in the structure's order.", "Spin–orbit coupling is left out, which can move the gradients at and beside Sn. In our tests it moved some heavy elements' by next to nothing, and Bi's in Bi₂Se₃ by over half.", "The gradients are those of the magnetic state, whose order, uneven filling of the orbitals or slight distortion can give a site a gradient or an asymmetry that the structure's symmetry forbids. Where it makes a site's atoms differ, the largest is given. An NQR line leaves out the hyperfine field of that order, which would split it.", "The remaining notes are on the crystal's structure and ground state.", "r²SCAN can give a metal moments that are too large, or that the real one lacks, and can choose the wrong order."], "caution": "Some of these results are doubtful; see the notes after them.", "values": {"sites": {"Ba1": {"Vzz_1e21_V_per_m2": 4.72, "asymmetry": 0.17, "Vzz_axis": "at 53° to its shortest bond (to Ag)", "isotope": "137Ba", "quadrupole_coupling_size_MHz": 26.9, "highest_NQR_line_MHz": 13.5}, "Ba2": {"Vzz_1e21_V_per_m2": 10.8, "asymmetry": 0.78, "Vzz_axis": "at 48° to its shortest bond (to Ag)", "isotope": "137Ba", "quadrupole_coupling_size_MHz": 61.7, "highest_NQR_line_MHz": 33.9}, "Ba3": {"Vzz_1e21_V_per_m2": -4.29, "asymmetry": 0.17, "Vzz_axis": "at 28° to its shortest bond (to Ag)", "isotope": "137Ba", "quadrupole_coupling_size_MHz": 24.5, "highest_NQR_line_MHz": 12.3}, "Ag": {"Vzz_1e21_V_per_m2": -12.6, "asymmetry": 0.55}, "Sn": {"Vzz_1e21_V_per_m2": -5.86, "asymmetry": 0.47}}}, "structure": {"cell": {"a": 8.735, "b": 5.36, "c": 9.56, "beta": 114.19}, "sites": [["Ba", "2e", 0.0537, 0.25, 0.2111], ["Ba", "2e", 0.3241, 0.25, 0.9278], ["Ba", "2e", 0.6282, 0.25, 0.4089], ["Ag", "2e", 0.0471, 0.25, 0.5589], ["Sn", "2e", 0.6805, 0.25, 0.8149]], "relaxed_in": "r²SCAN", "starting_structure": "a calculated one from the Alexandria database"}, "ground_state": {"method": "r²SCAN", "program": "dft", "energy_above_hull_meV_per_atom": 55, "magnetic_order": "antiferromagnetic"}, "notes_on_the_results": {"notes": ["At Ag and Sn, a coarser mesh of k-points may change the gradient by up to a quarter, or by 0.04 × 10²¹ V/m² where it is small."]}, "run_times": {"this_property": ["r²SCAN single point with electric field gradients, 2 runs (20 atoms, spin-polarised): 3.0 min (120 k-points) and 4.5 min (240 k-points) on 16 vCPUs (AMD EPYC)."]}}